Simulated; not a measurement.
{"formula": "Ba5Bi2O9(O2)", "space_group": "C2", "property": "electric field gradients and quadrupole couplings", "method": {"name": "r²SCAN", "program": "dft", "known_error": "In our tests on 74 crystals, 83 quadrupole couplings of various elements lay typically 10% from the measured ones, and within 25% four times in five, though small ones can be far off."}, "notes": ["The gradients are for atoms at rest. Vzz is the tensor's principal value of largest size. A coupling is the size of eQVzz/h, for the isotope's tabulated quadrupole moment Q (Stone, IAEA, INDC(NDS)-0833, 2021, and for Bi arXiv:2503.19488). A site's number counts its element's sites in the structure's order. The gradients are calculated with harder PAW data than usual, which can change the gradients at elements other than Bi by about a tenth.", "Spin–orbit coupling is left out, which can move the gradients at and beside Bi. In our tests it moved some heavy elements' by next to nothing, and Bi's in Bi₂Se₃ by over half.", "The remaining notes are on the crystal's structure and ground state.", "The gap in r²SCAN is typically 20 to 30% too narrow, by our tests."], "caution": "Some of these results are doubtful; see the notes after them.", "structure": {"cell": {"a": 6.207, "b": 10.704, "c": 18.753, "beta": 93.01}, "sites": [["Ba", "2a", 0, 0, 0], ["Ba", "2b", 0, 0.3179, 0.5], ["Ba", "4c", 0.002, 0.6572, 0.617], ["Ba", "4c", 0.0019, 0.6565, 0.1172], ["Ba", "4c", 0.0081, 0.3168, 0.727], ["Ba", "4c", 0.0135, 0.9897, 0.2267], ["Bi", "4c", 0.0183, 0.3265, 0.9196], ["Bi", "4c", 0.0157, 0.9897, 0.4196], ["O", "2a", 0, 0.478, 0], ["O", "2b", 0, 0.8367, 0.5], ["O", "4c", 0.039, 0.1608, 0.3733], ["O", "4c", 0.0454, 0.1582, 0.8701], ["O", "4c", 0.0886, 0.7074, 0.2512], ["O", "4c", 0.1194, 0.6368, 0.7516], ["O", "4c", 0.1925, 0.4107, 0.1524], ["O", "4c", 0.206, 0.9146, 0.652], ["O", "4c", 0.2189, 0.4135, 0.6236], ["O", "4c", 0.2127, 0.9045, 0.1204], ["O", "4c", 0.2255, 0.0591, 0.5104], ["O", "4c", 0.2237, 0.2547, 0.0118]], "relaxed_in": "r²SCAN", "starting_structure": "a guess, made by putting other elements into another crystal's structure, and relaxing or resizing it with learned potentials"}, "values": {"sites": {"Ba1": {"Vzz_1e21_V_per_m2": -11.3, "asymmetry": 0.76, "isotope": "137Ba", "quadrupole_coupling_size_MHz": 64.6, "highest_NQR_line_MHz": 35.3}, "Ba2": {"Vzz_1e21_V_per_m2": -9.42, "asymmetry": 0.85, "isotope": "137Ba", "quadrupole_coupling_size_MHz": 53.7, "highest_NQR_line_MHz": 29.9}, "Ba3": {"Vzz_1e21_V_per_m2": -13.3, "asymmetry": 0.32, "isotope": "137Ba", "quadrupole_coupling_size_MHz": 76.2, "highest_NQR_line_MHz": 38.7}, "Ba4": {"Vzz_1e21_V_per_m2": -11.9, "asymmetry": 0.21, "isotope": "137Ba", "quadrupole_coupling_size_MHz": 68.1, "highest_NQR_line_MHz": 34.3}, "Ba5": {"Vzz_1e21_V_per_m2": -15.7, "asymmetry": 0.76, "isotope": "137Ba", "quadrupole_coupling_size_MHz": 89.5, "highest_NQR_line_MHz": 48.9}, "Ba6": {"Vzz_1e21_V_per_m2": -15.3, "asymmetry": 0.74, "isotope": "137Ba", "quadrupole_coupling_size_MHz": 87.5, "highest_NQR_line_MHz": 47.6}, "Bi1": {"Vzz_1e21_V_per_m2": 8.61, "asymmetry": 0.43, "Vzz_axis": "at 47° to its shortest bond (to O)", "isotope": "209Bi", "quadrupole_coupling_size_MHz": 87.8, "highest_NQR_line_MHz": 14.4}, "Bi2": {"Vzz_1e21_V_per_m2": 9.07, "asymmetry": 0.27, "Vzz_axis": "at 52° to its shortest bond (to O)", "isotope": "209Bi", "quadrupole_coupling_size_MHz": 92.5, "highest_NQR_line_MHz": 15.3}, "O1": {"Vzz_1e21_V_per_m2": -7.33, "asymmetry": 0.55, "isotope": "17O", "quadrupole_coupling_size_MHz": 4.54, "highest_NQR_line_MHz": 1.29}, "O2": {"Vzz_1e21_V_per_m2": -7.33, "asymmetry": 0.61, "isotope": "17O", "quadrupole_coupling_size_MHz": 4.54, "highest_NQR_line_MHz": 1.28}, "O3": {"Vzz_1e21_V_per_m2": 9.82, "asymmetry": 0.05, "isotope": "17O", "quadrupole_coupling_size_MHz": 6.08, "highest_NQR_line_MHz": 1.82}, "O4": {"Vzz_1e21_V_per_m2": 10.4, "asymmetry": 0.07, "isotope": "17O", "quadrupole_coupling_size_MHz": 6.45, "highest_NQR_line_MHz": 1.93}, "O5": {"Vzz_1e21_V_per_m2": 29.5, "asymmetry": 0.02, "isotope": "17O", "quadrupole_coupling_size_MHz": 18.2, "highest_NQR_line_MHz": 5.47}, "O6": {"Vzz_1e21_V_per_m2": 29.5, "asymmetry": 0.01, "isotope": "17O", "quadrupole_coupling_size_MHz": 18.3, "highest_NQR_line_MHz": 5.48}, "O7": {"Vzz_1e21_V_per_m2": 10.7, "asymmetry": 0.1, "isotope": "17O", "quadrupole_coupling_size_MHz": 6.62, "highest_NQR_line_MHz": 1.98}, "O8": {"Vzz_1e21_V_per_m2": 10.7, "asymmetry": 0.13, "isotope": "17O", "quadrupole_coupling_size_MHz": 6.61, "highest_NQR_line_MHz": 1.97}, "O9": {"Vzz_1e21_V_per_m2": 10.5, "asymmetry": 0.06, "isotope": "17O", "quadrupole_coupling_size_MHz": 6.51, "highest_NQR_line_MHz": 1.95}, "O10": {"Vzz_1e21_V_per_m2": 10.2, "asymmetry": 0.05, "isotope": "17O", "quadrupole_coupling_size_MHz": 6.29, "highest_NQR_line_MHz": 1.89}, "O11": {"Vzz_1e21_V_per_m2": -7.48, "asymmetry": 0.51, "isotope": "17O", "quadrupole_coupling_size_MHz": 4.63, "highest_NQR_line_MHz": 1.33}, "O12": {"Vzz_1e21_V_per_m2": -7.5, "asymmetry": 0.62, "isotope": "17O", "quadrupole_coupling_size_MHz": 4.64, "highest_NQR_line_MHz": 1.31}}}, "ground_state": {"method": "r²SCAN", "program": "dft", "energy_above_hull_meV_per_atom": 5, "magnetic_order": "none"}, "notes_on_the_results": {"notes": ["By Löwdin's projections, Bi1's p orbital along the axis of Vzz holds 0.58 electrons, and the two across it 0.59 each on average; Bi2's p orbital along the axis of Vzz holds 0.58 electrons, and the two across it 0.59 each on average. These counts move charge from anions to cations, so they compare only between sites with like neighbours, and to about 0.03 electron. In our tests an imbalance of under 0.2 electron followed the gradient poorly.", "Where the asymmetry is near 1, Vzz's sign and axis say little."]}, "run_times": {"this_property": ["r²SCAN single point with electric field gradients (36 atoms, 64 k-points, 800 eV cutoff): 85 s on 16 vCPUs (AMD EPYC).", "r²SCAN single point (36 atoms, 64 k-points): 42 s on 16 vCPUs (AMD EPYC).", "Together these used 34 vCPU-minutes."]}}